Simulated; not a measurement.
{"formula": "Ba2FePtO6", "space_group": "Fm-3m", "property": "electric field gradients and quadrupole couplings", "method": {"name": "r²SCAN+U (U = 2.5 eV on Fe)", "program": "dft", "known_error": "In our tests on 74 crystals, none a known magnet or with a U, 83 quadrupole couplings lay typically 10% from the measured ones, but small ones can be far off, and in four salts with nearly degenerate d orbitals Fe's Mössbauer splittings were mostly 1.6 to 3 times too large."}, "notes": ["The gradients are for atoms at rest. Vzz is the tensor's principal value of largest size. A coupling is the size of eQVzz/h, for the isotope's tabulated quadrupole moment Q (Stone, IAEA, INDC(NDS)-0833, 2021).", "Spin–orbit coupling is left out, which can move the gradients at and beside Pt. In our tests it moved some heavy elements' by next to nothing, and Bi's in Bi₂Se₃ by over half.", "The gradients are those of the magnetic state, whose order, uneven filling of the orbitals or slight distortion can give a site a gradient or an asymmetry that the structure's symmetry forbids. Where it makes a site's atoms differ, the largest is given. An NQR line leaves out the hyperfine field of that order, which would split it.", "The remaining notes are on the crystal's structure and ground state.", "The magnetic orders were compared without spin–orbit coupling, which is strong on Pt, and can change which is lowest.", "r²SCAN+U can choose the wrong magnetic order, or give one to a crystal that really has none."], "caution": "The crystal's structure or ground state is in some doubt; see the notes after the results.", "values": {"sites": {"Ba": {"Vzz_1e21_V_per_m2": 0.0}, "Fe": {"Vzz_1e21_V_per_m2": 0.0}, "Pt": {"Vzz_1e21_V_per_m2": 0.0}, "O": {"Vzz_1e21_V_per_m2": 13.4, "asymmetry": 0.0, "Vzz_axis": "along ⟨100⟩ (along its bonds to Fe and Pt)", "isotope": "17O", "quadrupole_coupling_size_MHz": 8.32, "highest_NQR_line_MHz": 2.5}}}, "structure": {"cell": {"a": 8.051}, "sites": [["Ba", "8c", 0.25, 0.25, 0.25], ["Fe", "4a", 0, 0, 0], ["Pt", "4b", 0.5, 0.5, 0.5], ["O", "24e", 0.2515, 0, 0]], "relaxed_in": "r²SCAN+U (U = 2.5 eV on Fe)", "starting_structure": "a calculated one from the Alexandria database"}, "ground_state": {"method": "r²SCAN+U", "program": "dft", "energy_above_hull_meV_per_atom": 18, "magnetic_order": "ferromagnetic"}, "notes_on_the_results": {"notes": ["Among the atoms of O, Vzz lies along 3 different directions.", "By Löwdin's projections, O's p orbital along the axis of Vzz holds 1.48 electrons, and the two across it 1.75 each on average. These counts move charge from anions to cations, so they compare only between sites with like neighbours, and to about 0.03 electron. In our tests such counts followed large changes of a gradient, but not always those of about 10%.", "The remaining notes are on the crystal's structure and ground state.", "Another structure of this formula, one from Alexandria in space group R-3m, lies 8 meV per atom below the crystal.", "The Pt ions lie on a symmetry axis and, by a rough count from the net moment, may have their d level partly filled. Uniform strains that split it led to no clearly lower state, but no run started from a Jahn–Teller distortion that alternates from ion to ion. So r²SCAN+U could have missed a gap that needs such a distortion, or an order of the orbitals or charges.", "The electrons with a U may settle in several states, and this is the lowest that a search found in this cell.", "The crystal comes out as a metal with its U, which suits insulators: a U favours moments, and an order of charges or orbitals that would open a gap can be missed."]}, "run_times": {"this_property": ["r²SCAN+U single point with electric field gradients (10 atoms, 15×15×15 k-mesh, spin-polarised): 25 s on 16 vCPUs (AMD EPYC).", "r²SCAN+U single point with electric field gradients (10 atoms, 11×11×11 k-mesh, spin-polarised): 76 s on 4 vCPUs (AMD EPYC).", "r²SCAN+U single point (10 atoms, 864 k-points, spin-polarised): 68 s on 4 vCPUs (AMD EPYC).", "Together these used 16 vCPU-minutes."]}}